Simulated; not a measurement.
{"formula": "Ti2NbFe9", "space_group": "R-3m", "property": "plasma frequency and Fermi velocity", "method": {"name": "r²SCAN", "program": "The DFT code and BoltzTraP2 26.3.1", "known_error": "In our tests on 28 metals, its plasma frequencies missed the measured ones by 13% in the median and were mostly too high, most of all in the magnets Fe and FeSn, at 1.7 and 2.6 times the measured."}, "notes": ["BoltzTraP2 interpolated the bands from 2480 irreducible k-points. The sums over the Fermi surface are at 300 K, without spin–orbit coupling. The plasma frequency is Drude's, unscreened. All electrons are taken to have one mean free path λ, which isn't calculated. Correlations that make electrons heavier are left out.", "These are the figures of the magnetic order that is given, and can change much with that order.", "The remaining notes are on the crystal's structure and ground state.", "r²SCAN puts the magnetic metals Cr, Fe and Co too low in energy beside many of their compounds, so one that has been made can seem unstable, most of all where that element is among its competing phases.", "r²SCAN can give a metal moments that are too large, or that the real one lacks, and can choose the wrong order."], "structure": {"cell": {"a": 4.819, "c": 23.567}, "sites": [["Ti", "6c", 0, 0, 0.1425], ["Nb", "3a", 0, 0, 0], ["Fe", "3b", 0, 0, 0.5], ["Fe", "6c", 0, 0, 0.333], ["Fe", "18h", 0.1653, 0.8347, 0.2484]], "relaxed_in": "r²SCAN", "starting_structure": "a calculated one from the Alexandria database"}, "values": {"plasma_frequency_eV": 2.81, "rms_fermi_velocity_1e5_m_per_s": 2.7, "resistivity_times_mean_free_path_1e-16_ohm_m2": 18.5, "lowest_plasma_frequency_eV": 2.43, "highest_plasma_frequency_eV": 2.99, "resistivity_times_mean_free_path_along_best_axis_1e-16_ohm_m2": 16.6, "resistivity_times_mean_free_path_along_worst_axis_1e-16_ohm_m2": 24.1, "spin_polarisation_of_current_percent": 31}, "ground_state": {"method": "r²SCAN", "program": "dft", "energy_above_hull_meV_per_atom": 83, "magnetic_order": "ferrimagnetic"}, "notes_on_the_results": {"notes": ["The plasma frequency is 2.99 eV in the ab plane and 2.43 along c, with a root mean square of 2.81.", "The resistivity times λ is 16.6 × 10⁻¹⁶ Ω m² in the ab plane and 24.1 along c, with a harmonic mean of 18.5.", "The mean plasma frequency is 2.28 eV for the majority spin and 1.65 eV for the minority spin, which add in squares. In these sums the two spins have 0.29 and 0.26 states per eV and atom, with root-mean-square velocities of 2.99 and 2.32 × 10⁵ m/s. With one relaxation time, the current's spin polarisation is 31%, in favour of the majority spin."]}, "run_times": {"this_property": ["r²SCAN single point with band energies, 18 runs (12 atoms, 500 k-points, spin-polarised): from 14 s (bands at 343 k-points) to 46 s (bands at 320 k-points) on 16 vCPUs, summing to 7.5 min.", "BoltzTraP2, band interpolation and Boltzmann transport, 5 runs (12 atoms, 17 bands): from 4 s (58 irreducible k-points) to 40 s (2,480 irreducible k-points) on 4 vCPUs (AMD EPYC), summing to 63 s.", "Together these used 2.1 vCPU-hours."]}}